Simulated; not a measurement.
{"formula": "CsBi3S5", "space_group": "Pnma", "property": "electric field gradients and quadrupole couplings", "method": {"name": "r²SCAN+rVV10", "program": "dft", "known_error": "In our tests on 74 crystals, 83 quadrupole couplings of various elements lay typically 10% from the measured ones, and within 25% four times in five, though small ones can be far off."}, "notes": ["The gradients are for atoms at rest. Vzz is the tensor's principal value of largest size. A coupling is the size of eQVzz/h, for the isotope's tabulated quadrupole moment Q (Stone, IAEA, INDC(NDS)-0833, 2021, and for Bi arXiv:2503.19488). A site's number counts its element's sites in the structure's order. The gradients are calculated with harder PAW data than usual, which can change the gradients at elements other than Bi by about a tenth.", "Spin–orbit coupling is left out, which can move the gradients at and beside Bi. In our tests it moved some heavy elements' by next to nothing, and Bi's in Bi₂Se₃ by over half.", "The remaining notes are on the crystal's structure and ground state.", "Without spin–orbit coupling, the gap in r²SCAN+rVV10 of a compound of Pb, Bi or Po can be far wider than the real one, as it is in PbTe and Bi₂Te₃.", "With spin–orbit coupling a gap in r²SCAN+rVV10 is usually too narrow, so it needn't be nearer the real one than the gap without."], "caution": "Some of these results are doubtful; see the notes after them.", "values": {"sites": {"Cs": {"Vzz_1e21_V_per_m2": -10.9, "asymmetry": 0.61, "isotope": "133Cs", "quadrupole_coupling_size_MHz": 0.902, "highest_NQR_line_MHz": 0.186}, "Bi1": {"Vzz_1e21_V_per_m2": -11.0, "asymmetry": 0.45, "Vzz_axis": "at 18° to its shortest bond (to S)", "isotope": "209Bi", "quadrupole_coupling_size_MHz": 112, "highest_NQR_line_MHz": 18.4}, "Bi2": {"Vzz_1e21_V_per_m2": 3.43, "asymmetry": 0.86, "Vzz_axis": "at 23° to its shortest bond (to S)", "isotope": "209Bi", "quadrupole_coupling_size_MHz": 35.0, "highest_NQR_line_MHz": 5.47}, "Bi3": {"Vzz_1e21_V_per_m2": -15.1, "asymmetry": 0.13, "Vzz_axis": "towards a neighbouring S", "isotope": "209Bi", "quadrupole_coupling_size_MHz": 154, "highest_NQR_line_MHz": 25.6}, "S1": {"Vzz_1e21_V_per_m2": 1.7, "asymmetry": 0.9, "isotope": "33S", "quadrupole_coupling_size_MHz": 2.86, "highest_NQR_line_MHz": 1.61}, "S2": {"Vzz_1e21_V_per_m2": 5.54, "asymmetry": 0.2, "isotope": "33S", "quadrupole_coupling_size_MHz": 9.3, "highest_NQR_line_MHz": 4.68}, "S3": {"Vzz_1e21_V_per_m2": -10.5, "asymmetry": 0.17, "isotope": "33S", "quadrupole_coupling_size_MHz": 17.7, "highest_NQR_line_MHz": 8.88}, "S4": {"Vzz_1e21_V_per_m2": -6.05, "asymmetry": 0.7, "isotope": "33S", "quadrupole_coupling_size_MHz": 10.1, "highest_NQR_line_MHz": 5.47}, "S5": {"Vzz_1e21_V_per_m2": 3.38, "asymmetry": 0.51, "isotope": "33S", "quadrupole_coupling_size_MHz": 5.66, "highest_NQR_line_MHz": 2.95}}}, "structure": {"cell": {"a": 12.115, "b": 4.069, "c": 21.077}, "sites": [["Cs", "4c", 0.0036, 0.25, 0.1093], ["Bi", "4c", 0.1291, 0.25, 0.6462], ["Bi", "4c", 0.1463, 0.25, 0.307], ["Bi", "4c", 0.3326, 0.25, 0.9742], ["S", "4c", 0.0114, 0.25, 0.418], ["S", "4c", 0.225, 0.25, 0.8664], ["S", "4c", 0.2487, 0.25, 0.1909], ["S", "4c", 0.2857, 0.25, 0.5266], ["S", "4c", 0.4884, 0.25, 0.7573]], "relaxed_in": "r²SCAN+rVV10", "starting_structure": "a measured one from the Crystallography Open Database"}, "ground_state": {"method": "r²SCAN+rVV10", "program": "dft", "energy_above_hull_meV_per_atom": 0, "magnetic_order": "none"}, "notes_on_the_results": {"notes": ["By Löwdin's projections, Bi1's p orbital along the axis of Vzz holds 0.75 electrons, and the two across it 0.71 each on average; Bi2's p orbital along the axis of Vzz holds 0.70 electrons, and the two across it 0.72 each on average; Bi3's p orbital along the axis of Vzz holds 0.75 electrons, and the two across it 0.72 each on average. These counts move charge from anions to cations, so they compare only between sites with like neighbours, and to about 0.03 electron. In our tests an imbalance of under 0.2 electron followed the gradient poorly.", "Where the asymmetry is near 1, Vzz's sign and axis say little.", "The remaining notes are on the crystal's structure and ground state.", "The ground state's band edges weren't searched for again with spin–orbit coupling, so its gap with that may be too wide."]}, "run_times": {"this_property": ["r²SCAN+rVV10 single point with electric field gradients (36 atoms, 40 k-points, 800 eV cutoff): 2.0 min on 16 vCPUs (AMD EPYC).", "r²SCAN+rVV10 single point (36 atoms, 40 k-points): 51 s on 16 vCPUs (Intel Xeon).", "Together these used 45 vCPU-minutes."]}}